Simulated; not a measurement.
{"formula": "Sc3Ni4Si4", "space_group": "Immm", "property": "Bader charges", "method": {"name": "r²SCAN, with Bader's analysis of the density", "program": "our DFT code", "known_error": "In our tests on over 100 crystals, our DFT code's and VASP's mean charges of an element differed by 0.01 e in the median, and by about 0.3 e at most, in perchlorates, where our DFT code's match a calculation with all the electrons."}, "notes": ["Sites are numbered by element in the order of the structure's list, and are given only where an element's atoms differ by 0.05 e or more.", "A Bader charge is not an oxidation state: in a salt it's usually smaller, and in an alloy it also counts how the atoms share the space.", "Our own script averages the atoms' charges, and gives any maximum of the density on a bond between two like atoms of a non-metal or metalloid to those atoms.", "Electrons between the atoms, as in an electride, count as an atom's unless the density has a maximum there."], "values": {"mean_charges_e": {"Sc": 1.57, "Ni": -0.59, "Si": -0.59}, "charges_of_unlike_sites_e": {"Si1": -0.99, "Si2": -0.19}, "mean_basin_volumes_Å3": {"Sc": 10.3, "Ni": 13.9, "Si": 17.1}}, "structure": {"cell": {"a": 3.831, "b": 6.435, "c": 12.578}, "sites": [["Sc", "2a", 0, 0, 0], ["Sc", "4j", 0.5, 0, 0.3739], ["Ni", "8l", 0, 0.3036, 0.3229], ["Si", "4h", 0, 0.1894, 0.5], ["Si", "4i", 0, 0, 0.2198]], "relaxed_in": "r²SCAN", "starting_structure": "a calculated one from the Materials Project"}, "ground_state": {"method": "r²SCAN", "program": "our DFT code", "energy_above_hull_meV_per_atom": 0, "magnetic_order": "none"}, "run_times": {"this_property": ["Our DFT code, r²SCAN single point with Bader charges (11 atoms, 648 k-points): 37 s on 4 vCPUs (AMD EPYC)."]}}